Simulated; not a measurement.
{"formula": "Y3Pt7Cu2", "space_group": "R-3m", "property": "relaxed structure and formation energy", "method": {"name": "r²SCAN", "program": "our DFT code", "known_error": "On alloys and other crystals with few anions or none in our tests, it missed measured formation enthalpies by 0.05 eV per atom and volumes by 1.5% on average. Its competing phases and elements may have used any of our builds. Put on one zero, their energies agreed within 0.13 meV per atom in nine of ten, but about one magnetic run in fifty ended in another state."}, "notes": ["A learned potential took the relaxation's first steps, and DFT finished it. No distortion of lower symmetry was looked for, except any that an order of spins or orbitals brings, so the crystal may be unstable against one.", "The values with spin–orbit coupling rest on a further run, with no atom moved. All the others leave it out. In our tests on six compounds, our DFT code and VASP differed by 0.01 eV per atom on average in the coupling's effect on the formation energy.", "The hull is built from a list of measured and predicted phases of these elements, in the same method. Most of those were relaxed by a learned potential and then loosely by DFT, which in a few left the potential's cell as it was.", "In our tests the cohesive energies of 22 transition metals missed by 0.4 eV per atom on average, and a compound carries its elements' errors in proportion.", "The states at the Fermi level are averaged over about 0.1 eV.", "A label such as Y1 counts that element's sites, in the structure's order.", "The formation energy is relative to hcp Y (ferromagnetic in r²SCAN, unlike the real metal; the moments lower that metal by about 40 meV per Y atom), fcc Pt and fcc Cu.", "Our list of phases has no other structure of this formula, so none was compared."], "structure": {"cell": {"a": 5.392, "c": 25.279}, "sites": [["Y", "3a", 0, 0, 0], ["Y", "6c", 0, 0, 0.139], ["Pt", "3b", 0, 0, 0.5], ["Pt", "18h", 0.1648, 0.8352, 0.2524], ["Cu", "6c", 0, 0, 0.3337]], "relaxed_in": "r²SCAN", "before_relaxation": {"source": "a calculated one from the Alexandria database", "space_group": "R-3m", "cell": {"a": 5.434, "c": 25.556}, "sites": [["Y", "3a", 0, 0, 0], ["Y", "6c", 0, 0, 0.1389], ["Pt", "3b", 0, 0, 0.5], ["Pt", "18h", 0.1647, 0.8353, 0.252], ["Cu", "6c", 0, 0, 0.3338]]}}, "values": {"formation_energy_eV_per_atom": -0.933, "energy_above_hull_meV_per_atom": 31, "cohesive_energy_eV_per_atom": 5.93, "band_gap_eV": 0.0, "states_at_fermi_level_per_eV_per_atom": 0.61, "unenhanced_sommerfeld_coefficient_mJ_per_K2_per_mol_of_atoms": 1.43, "density_g_per_cm3": 13.77, "volume_Å3_per_atom": 17.68, "magnetic_order": "none", "formation_energy_with_spin_orbit_eV_per_atom": -0.919, "band_gap_with_spin_orbit_eV": 0.0, "states_at_fermi_level_with_spin_orbit_per_eV_per_atom": 0.63, "dimensions_of_bonding": 3, "is_polar": false, "nearest_neighbours_Å": {"Pt–Cu": 2.57, "Pt–Pt": 2.67, "Y–Pt": 3.07, "Y–Cu": 3.11}, "neighbours": {"Y1": "6 Cu at 3.11 Å, 12 Pt at 3.39 Å and 2 Y at 3.51 Å", "Y2": "12 Pt (6 at 3.07, 3 at 3.19 and 3 at 3.25 Å) and 4 Y (3 at 3.41 and 1 at 3.51 Å)", "Pt1": "6 Pt at 2.68 Å and 6 Y at 3.19 Å [icosahedron]", "Pt2": "2 Cu at 2.57 and 2.58 Å, 5 Pt (2 at 2.67, 1 at 2.68 and 2 at 2.73 Å) and 5 Y (2 at 3.07, 1 at 3.25 and 2 at 3.39 Å) [icosahedron]", "Cu": "6 Pt (3 at 2.57 and 3 at 2.58 Å), 3 Y at 3.11 Å and 3 Cu at 3.11 Å"}, "lowest_mixture_of_other_formulas": [{"formula": "YPt2", "space_group": "Cmcm", "share_of_atoms": 0.571, "formation_energy_eV_per_atom": -1.216, "structure_is_from": "our own calculations"}, {"formula": "YPt3", "space_group": "Pm-3m", "share_of_atoms": 0.238, "formation_energy_eV_per_atom": -1.057, "structure_is_from": "the Materials Project"}, {"formula": "PtCu7", "space_group": "Fm-3m", "share_of_atoms": 0.191, "formation_energy_eV_per_atom": -0.088, "structure_is_from": "Alexandria"}], "energy_above_that_mixture_meV_per_atom": 31}, "notes_on_the_results": {"notes": ["The YPt₂ in the mixture lies 45 meV per atom below a measured form, which is in space group Fd-3m (COD 2310882).", "The relaxed crystal is itself among the listed phases, one from Alexandria.", "No lower state came from starting with parallel spins."]}, "run_times": {"relaxation_and_ground_state": ["The learned potential PET-MAD, first guess at the structure, which DFT may not use (12 atoms): 14 s on 4 vCPUs (AMD EPYC).", "Our DFT code, r²SCAN single point, 5 runs (12 atoms): from 15 s (49 k-points, spin-polarised) to 30 s (500 k-points) on 4 vCPUs (AMD EPYC), summing to 1.9 min.", "Our DFT code, r²SCAN relaxation (12 atoms, 196 k-points, 5 steps): 33 s on 16 vCPUs (Intel Xeon).", "Our DFT code, r²SCAN single point with band energies (12 atoms, 242 k-points, bands at 150 k-points): 11 s on 16 vCPUs (AMD EPYC).", "Our DFT code, r²SCAN single point with density of states (12 atoms, 108 k-points, 864-point k-mesh for the density of states): 8 s on 16 vCPUs (AMD EPYC).", "Our DFT code, r²SCAN+SOC single point with density of states (12 atoms, 108 k-points, 864-point k-mesh for the density of states): 22 s on 16 vCPUs (AMD EPYC).", "Together these used 28 vCPU-minutes."]}}